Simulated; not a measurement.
{"formula": "RbCaF3", "space_group": "Pm-3m", "property": "the bulk modulus, at the volume where the RPA's energy is least", "method": {"name": "the RPA on the bulk modulus, starting from the crystal as relaxed in r²SCAN", "program": "VASP 6.6.1; our DFT code", "by_quantity": ["bulk modulus: RPA"], "in_general": "Exact exchange plus correlation in the random-phase approximation (RPA), on r²SCAN's orbitals, at five volumes, without vibrations. The ground state's own method gives the curve's shape. Against measurements listed by Goldzak et al. (2022) and Levämäki et al. (2014), it missed on average by 2% for seven simple insulators, 4% for ten nonmagnetic transition metals and 7% for five soft metals. r²SCAN missed by 3, 8 and 6%. VASP gives the exchange and correlation energies, or our DFT code for a soft metal, and in a check the other repeats them. Our own scripts choose the cells, combine and extrapolate the runs, and fit the curve.", "caveats": ["The error is judged from the energies' scatter and their changes with the settings, and from the error of the volume, on which a modulus depends steeply. It leaves out the RPA's own error."]}, "notes": ["VASP calculated the energy by the RPA, with exact exchange, on r²SCAN's orbitals, at 14.43, 15.94, 17.62, 19.47 and 21.52 Å³ per atom.", "The error is judged from the energies' scatter and their changes with the settings, and from the error of the volume, on which a modulus depends steeply. It leaves out the RPA's own error. The calculations went as far as 64 k-points."], "structure": {"cell": {"a": 4.45}, "sites": [["Rb", "1a", 0, 0, 0], ["Ca", "1b", 0.5, 0.5, 0.5], ["F", "3c", 0, 0.5, 0.5]], "relaxed_in": "r²SCAN", "starting_structure": "a measured one from the Crystallography Open Database"}, "values": {"bulk_modulus_by_the_RPA_in_GPa": 55}, "notes_on_the_results": {"notes": ["Bulk modulus by the RPA: 55 ± 4 GPa, at zero pressure and without vibrations. That is at 17.64 Å³ per atom, where its energy is least.", "From the same cells r²SCAN gives 55 GPa, at its own 17.62 Å³ per atom.", "At those volumes the RPA's energy lies 145, 32, 0, 26 and 99 meV per atom above the lowest of them, and r²SCAN's figures are 145, 33, 0, 28 and 102.", "r²SCAN's curve is scaled and tilted to fit the RPA's energies, which scatter about it by 0.7 meV per atom. The symmetry is kept, so nothing here tests whether the crystal is stable."], "on_the_method": {"uncertainty_of_the_calculation": {"bulk modulus": "3.5 GPa"}}}, "run_times": {"this_calculation": ["Our DFT code, r²SCAN relaxation in a fixed cell, 5 runs (5 atoms, 500 k-points, 1 step): 3 to 5 s each on 4 vCPUs (AMD EPYC), summing to 20 s."]}}